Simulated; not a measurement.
{"formula": "RuPtZnAl", "space_group": "F-43m", "property": "Mössbauer parameters", "of": {"nucleus": "99Ru"}, "method": {"name": "r²SCAN", "program": "dft", "known_error": "In our tests its isomer shifts missed 11 measured ones by 0.06 mm/s on average, of a range of 1.9."}, "notes": ["The parameters are for atoms at rest. Velocities are for the γ ray of 89.4 keV.", "The isomer shift is against Ru metal, from the density at the nucleus by a straight line that is fitted to the measured shifts of 11 sites. Four of those are complex ions, which we calculated in salts of our own choice.", "The values leave out spin–orbit coupling."], "values": {"sites": {"Ru": {"isomer_shift_mm_per_s": -0.63, "quadrupole_coupling_mm_per_s": 0}}}, "structure": {"cell": {"a": 6.011}, "sites": [["Ru", "4a", 0, 0, 0], ["Pt", "4b", 0.5, 0.5, 0.5], ["Zn", "4c", 0.25, 0.25, 0.25], ["Al", "4d", 0.75, 0.75, 0.75]], "relaxed_in": "r²SCAN", "starting_structure": "a calculated one from the Alexandria database"}, "ground_state": {"method": "r²SCAN", "program": "dft", "energy_above_hull_meV_per_atom": 28, "magnetic_order": "none"}, "notes_on_the_results": {"notes": ["By Löwdin's projections, Ru's d orbitals hold 7.80 electrons. These counts move charge from anions to cations, so they compare only between sites with like neighbours, and to about 0.03 electron."]}, "run_times": {"this_property": ["r²SCAN single point with electric field gradients, 2 runs (4 atoms): 16 s (19×19×19 k-mesh) and 32 s (26×26×26 k-mesh) on 4 vCPUs (AMD EPYC).", "r²SCAN single point (4 atoms, 16×16×16 k-mesh): 15 s on 4 vCPUs (AMD EPYC).", "Together these used 4.2 vCPU-minutes."]}}